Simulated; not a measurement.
{"formula": "ScTi5Co6", "space_group": "Immm", "property": "orbital make-up of the electronic states", "method": {"name": "r²SCAN, with Löwdin's projections of the states", "program": "our DFT code", "known_error": "In our tests on 61 crystals, our DFT code and VASP agreed within 0.05 eV on a centre and 1 point on a share nine times in ten, but another choice of orbitals often changes a share by 10 to 60% of itself, and typically moves a centre by 0.1 eV, or by 0.3 for an early metal's d and 0.7 for a metal's p."}, "notes": ["Our DFT code projects the states on free atoms' orbitals, made orthogonal by Löwdin's method, and our own script averages over energy, so counts and shares are approximate.", "A shell's centre is the mean energy of the middle 80% of its filled states, over all its element's atoms, and its marks are the means around their 10% and 90% points. Its count includes its share of the bonds, so a formally empty shell has one too.", "Energies are from the Fermi level, and states are counted down to −12 eV, or −17 for Sc 3d and Ti 3d. A shell may have gaps between its marks, so its centre is a mean and needn't be a level. Weight in a distant band can pull a mark far out, and the centre too.", "Densities of states are of both spins, and are converged to about 5%, except beside narrow peaks and in dips. Those at the Fermi level are averaged over about 0.1 eV, so beside a steep edge they take in its tail.", "The rest of the states lies in shells that aren't named, such as most elements' outer s, or in no orbital, as between the atoms. Most metals' empty p shells aren't projected on, so their neighbours' counts and shares take in part of that weight.", "The d shell of Sc is wide enough to take in part of the neighbours' states, so its weight in the filled states and at the Fermi level can be too high.", "The remaining notes are on the crystal's structure and ground state.", "r²SCAN puts the magnetic metals Cr, Fe and Co too low in energy beside many of their compounds, so one that has been made can seem unstable, most of all where that element is among its competing phases.", "r²SCAN can give a metal moments that are too large, or that the real one lacks, and can choose the wrong order."], "values": {"filled_shells": {"Sc 3d": {"electrons_per_atom": 2.1, "centre_eV": -2.33, "lower_mark_eV": -4.2, "upper_mark_eV": -0.7}, "Ti 3d": {"electrons_per_atom": 2.9, "centre_eV": -2.32, "lower_mark_eV": -4.1, "upper_mark_eV": -0.6}, "Co 3d": {"electrons_per_atom": 7.8, "centre_eV": -2.55, "lower_mark_eV": -3.9, "upper_mark_eV": -1.4}}, "states_at_the_fermi_level_per_eV_per_atom": 0.5, "mean_states_per_eV_per_atom_in_ranges_from_the_fermi_level": {"−1.5 to 0 eV": 0.76, "−0.3 to 0 eV": 0.45, "0 to 0.3 eV": 0.56, "0 to 1.5 eV": 1.31}, "shares_at_the_fermi_level_percent": {"Ti 3d": 54, "Co 3d": 18, "Sc 3d": 6, "the rest": 22}, "states_at_the_fermi_level_per_eV_per_atom_of_its_element": {"Sc 3d": 0.38, "Ti 3d": 0.66, "Co 3d": 0.18}}, "structure": {"cell": {"a": 4.258, "b": 6.042, "c": 12.779}, "sites": [["Sc", "2a", 0, 0, 0], ["Ti", "2d", 0.5, 0, 0.5], ["Ti", "4i", 0, 0, 0.3333], ["Ti", "4j", 0.5, 0, 0.1676], ["Co", "4h", 0, 0.238, 0.5], ["Co", "8l", 0, 0.2559, 0.1709]], "relaxed_in": "r²SCAN", "starting_structure": "a calculated one from the Alexandria database"}, "ground_state": {"method": "r²SCAN", "program": "our DFT code", "energy_above_hull_meV_per_atom": 12, "magnetic_order": "ferromagnetic"}, "notes_on_the_results": {"notes": ["Within 1.5 eV of the Fermi level the density of states, per eV and atom and averaged over about 0.1 eV, is highest (2.46) at +1.20 eV. Within 1.5 eV of the Fermi level it is lowest (0.38) at −0.60 eV."]}, "run_times": {"this_property": ["Our DFT code, r²SCAN single point with density of states (12 atoms, 9×9×9 k-mesh, 16×16×16 k-mesh for the density of states, spin-polarised): 1.9 min on 16 vCPUs (AMD EPYC)."]}}